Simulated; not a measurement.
{"formula": "Ba5Sb2OSe", "space_group": "P4/mmm", "property": "band gap under pressure", "method": {"name": "r²SCAN+rVV10, from cells of slightly less and more volume with the shape and atoms relaxed, at 0 K", "program": "dft", "known_error": "In our tests of r²SCAN on nine mostly stiff crystals without moments, the gap's dE/d ln V was on average 1.0 eV from the measured one and its dE/dP 7 meV per GPa, though a soft crystal's error per GPa can be many times that."}, "notes": ["The slopes leave out spin–orbit coupling, which can change them.", "The remaining notes are on the crystal's structure and ground state.", "Without spin–orbit coupling, a narrow gap in r²SCAN+rVV10 of a compound of Sb, Te, Hg or Tl can be too wide as well as too narrow.", "With spin–orbit coupling a gap in r²SCAN+rVV10 is usually too narrow, so it needn't be nearer the real one than the gap without."], "structure": {"cell": {"a": 5.152, "c": 12.444}, "sites": [["Ba", "1a", 0, 0, 0], ["Ba", "2e", 0, 0.5, 0.5], ["Ba", "2h", 0.5, 0.5, 0.2518], ["Sb", "2g", 0, 0, 0.2925], ["O", "1d", 0.5, 0.5, 0.5], ["Se", "1c", 0.5, 0.5, 0]], "relaxed_in": "r²SCAN+rVV10", "starting_structure": "a calculated one from the Alexandria database"}, "values": {"gap_slope_with_pressure_meV_per_GPa": -45.3, "gap_slope_with_log_volume_eV": 1.73, "least_direct_gap_slope_with_log_volume_eV": 1.73, "hydrostatic_bulk_modulus_GPa": 38.3}, "ground_state": {"method": "r²SCAN+rVV10", "program": "dft", "energy_above_hull_meV_per_atom": 51, "band_gap_eV": 0.86, "band_gap_with_spin_orbit_eV": 0.68, "magnetic_order": "none"}, "notes_on_the_results": {"notes": ["With 2% less and more volume (steps of 0.02 in ln V), and the shape and atoms relaxed, the pressure changes by +0.80 and −0.73 GPa, which is a bulk modulus of 38.3 GPa. Each 1% of volume changes a by 0.33% and c by 0.34%.", "The r²SCAN+rVV10 gap changes by −36 meV when squeezed and by +34 meV when stretched, so dE/d ln V is 1.73 eV and dE/dP is −45.3 meV per GPa.", "The gap stays direct, so the least direct gap has nearly the same slope."]}, "run_times": {"this_property": ["r²SCAN+rVV10 relaxation in a fixed cell, 5 runs (9 atoms, 147 k-points): from 6 s (1 step) to 12 s (4 steps) on 16 vCPUs (AMD EPYC), summing to 44 s.", "r²SCAN+rVV10 single point with band energies, 3 runs (9 atoms, 72 k-points, bands at 15 k-points): 12 to 14 s each on 4 vCPUs (AMD EPYC), summing to 38 s.", "Together these used 14 vCPU-minutes."]}}